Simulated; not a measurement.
{"formula": "Sr3Pt4Ga4", "space_group": "I-43m", "property": "Bader charges", "method": {"name": "r²SCAN, with Bader's analysis of the density", "program": "our DFT code", "known_error": "In our tests on over 100 crystals, our DFT code's and VASP's mean charges of an element differed by 0.01 e in the median, and by about 0.3 e at most, in perchlorates, where our DFT code's match a calculation with all the electrons."}, "notes": ["A Bader charge is not an oxidation state: in a salt it's usually smaller, and in an alloy it also counts how the atoms share the space.", "Our own script averages the atoms' charges, and gives any maximum of the density on a bond between two like atoms of a non-metal or metalloid to those atoms.", "Electrons between the atoms, as in an electride, count as an atom's unless the density has a maximum there.", "The values leave out spin–orbit coupling."], "values": {"mean_charges_e": {"Sr": 1.4, "Pt": -1.3, "Ga": 0.25}, "mean_basin_volumes_Å3": {"Sr": 19.6, "Pt": 27.1, "Ga": 18.4}}, "structure": {"cell": {"a": 7.839}, "sites": [["Sr", "6b", 0, 0.5, 0.5], ["Pt", "8c", 0.1357, 0.1357, 0.1357], ["Ga", "8c", 0.3139, 0.3139, 0.3139]], "relaxed_in": "r²SCAN", "starting_structure": "a calculated one from the Alexandria database"}, "ground_state": {"method": "r²SCAN", "program": "our DFT code", "energy_above_hull_meV_per_atom": 22, "magnetic_order": "none"}, "run_times": {"this_property": ["Our DFT code, r²SCAN single point with Bader charges (11 atoms, 8×8×8 k-mesh): 54 s on 4 vCPUs (Intel Xeon)."]}}